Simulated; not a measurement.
{"formula": "Cs6NiSi2S8", "space_group": "P-1", "property": "spin–orbit splittings at the band edges", "method": {"name": "r²SCAN with spin–orbit coupling", "program": "dft", "known_error": "In our tests on 11 semiconductors with no atom heavier than tellurium, r²SCAN's split-off energies were typically 5% under the measured ones (in Carrier and Wei, arXiv:cond-mat/0403409), while its gaps are usually too narrow, and its spin splittings have had only one test against measurement (Sakano et al., arXiv:1205.3005)."}, "notes": ["The bands, and so the gap, were made self-consistent with spin–orbit coupling, with no atom moved.", "The crystal has an inversion, which with time reversal keeps every level twofold, so no band's spins are split.", "Coordinates of k are in the reciprocal axes of the conventional cell.", "The remaining notes are on the crystal's structure and ground state.", "The gap in r²SCAN+rVV10 is typically 20 to 30% too narrow, by our tests."], "structure": {"cell": {"a": 7.482, "b": 8.169, "c": 9.521, "alpha": 88.12, "beta": 89.63, "gamma": 73.02}, "sites": [["Cs", "2i", 0.1892, 0.1805, 0.519], ["Cs", "2i", 0.2608, 0.2825, 0.0222], ["Cs", "2i", 0.339, 0.6364, 0.347], ["Ni", "1a", 0, 0, 0], ["Si", "2i", 0.2138, 0.7552, 0.7763], ["S", "2i", 0.0269, 0.0217, 0.23], ["S", "2i", 0.1554, 0.5367, 0.7001], ["S", "2i", 0.2327, 0.7545, 0.0011], ["S", "2i", 0.4467, 0.7993, 0.675]], "relaxed_in": "r²SCAN+rVV10", "starting_structure": "a guess, made by putting other elements into another crystal's structure, and relaxing or resizing it with learned potentials"}, "values": {"r²SCAN_gap_without_the_coupling_eV": 1.48, "r²SCAN_gap_with_the_coupling_eV": 1.47, "valence_top_at": "zone-boundary point k = (0.5, 0.5, 0)", "conduction_bottom_at": "Γ", "valence_spin_splitting_meV": 0, "valence_spin_splitting_coefficient_α_eV_Å": 0, "conduction_spin_splitting_meV": 0, "conduction_spin_splitting_coefficient_α_eV_Å": 0}, "ground_state": {"method": "r²SCAN+rVV10", "program": "dft", "energy_above_hull_meV_per_atom": 4, "magnetic_order": "none"}, "notes_on_the_results": {"notes": ["Without the coupling, neither edge is a threefold level that lies clear of the other bands, so no split-off energy is given."]}, "run_times": {"this_property": ["r²SCAN single point (17 atoms, 3×3×3 k-mesh): 18 s on 4 vCPUs (AMD EPYC).", "r²SCAN single point (17 atoms, 72 k-points): 12 s on 16 vCPUs (AMD EPYC).", "r²SCAN single point with band energies, 2 runs (17 atoms, 3×3×3 k-mesh): 12 s (bands at 36 k-points) and 15 s (bands at 106 k-points) on 16 vCPUs (AMD EPYC).", "r²SCAN+SOC single point with band energies (17 atoms, 3×3×3 k-mesh, with a search for the band edges over many further k-points): 28 s on 16 vCPUs (AMD EPYC).", "Together these used 19 vCPU-minutes."]}}